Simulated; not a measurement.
{"formula": "Y2NiMnO6", "space_group": "C2/m", "property": "refractive index and optical absorption", "method": {"name": "r²SCAN+U by independent particles, moved to HSE06's gap, without excitons, local fields, phonons or spin–orbit coupling", "program": "dft", "known_error": "We have no test on magnets, and in our tests on 54 other crystals with direct gaps over 1.2 eV, it missed the refractive index measured below the gap by 3% on average."}, "notes": ["In a magnet one shift for all transitions is crude, and those within an ion's own shell, which colour many such crystals, are missing.", "The onsets share the error of HSE06's gap. In our tests on 44 magnetic insulators of 3d metals, HSE06 missed the measured gap, mostly an edge of absorption, by 0.7 eV on average, and was usually too wide.", "Coordinates of k are in the reciprocal axes of the conventional cell.", "The remaining notes are on the crystal's structure and ground state.", "In our tests on oxides, the gap in r²SCAN with a U missed measured ones by 0.5 eV on average, and was about as often too wide as too narrow.", "r²SCAN+U can choose the wrong magnetic order, or give one to a crystal that really has none."], "caution": "The crystal's structure or ground state is in some doubt; see the notes after the results.", "values": {"refractive_index_at_long_wavelengths": 2.31, "electronic_permittivity": 5.34, "refractive_index_at_589_nm": 2.45, "refractive_index_at_589_nm_by_polarisation": {"nearly perpendicular to the bc plane": 2.43, "along b": 2.44, "at 10° from c": 2.48}, "birefringence_at_long_wavelengths": 0.045, "birefringence_at_589_nm": 0.047, "abbe_number": 11, "onset_of_direct_absorption_at_1_per_μm_eV": 3.23, "onset_above_band_gap_eV": 0.47, "onset_of_direct_absorption_at_10_per_μm_eV": 3.41, "direct_absorption_at_589_nm_per_μm": 0, "efficiency_of_an_ideal_solar_cell_0.5_μm_thick_by_direct_absorption_percent": 2.3}, "structure": {"cell": {"a": 9.28, "b": 5.295, "c": 5.368, "beta": 124.45}, "sites": [["Y", "4i", 0.2493, 0, 0.7291], ["Ni", "2a", 0, 0, 0], ["Mn", "2d", 0, 0.5, 0.5], ["O", "4i", 0.2619, 0, 0.1553], ["O", "8j", 0.0618, 0.2545, 0.3211]], "relaxed_in": "r²SCAN+U (U = 2.4 eV on Ni and 1.7 eV on Mn)", "starting_structure": "a calculated one from the Alexandria database"}, "ground_state": {"method": "r²SCAN+U", "program": "dft", "energy_above_hull_meV_per_atom": 54, "magnetic_order": "ferromagnetic"}, "notes_on_the_results": {"notes": ["Every transition is moved up by 0.98 eV, which makes the least direct gap 3.16 eV, as in HSE06. The band gap in HSE06 is 2.77 eV, and without phonons nothing is absorbed between the two.", "The transition across r²SCAN+U's least direct gap, at the zone-boundary point k = (1, 0, −0.5), is weak: its Kane energy 2|p|²/m is 0.50 eV, as a mean over polarisations. The first transition at that point whose mean Kane energy is 1 eV or more lies 0.33 eV higher.", "Some polarisation reaches 1 per μm at 3.18 eV, and at 3.37 eV all of them do, a spread of 0.19 eV. The first polarisation lies along b and the last at 50° from c, 90° apart.", "Up to 10 eV, the mean ε₂, smoothed by 0.1 eV, has peaks of 6.4 at 3.6 eV and 3.8 at 5.9 eV.", "Sunlight (AM1.5G) offers 3.4 mA/cm² above the band gap of 2.77 eV, of which a film 500 nm thick on a mirror, with no reflection at its front, absorbs 1.0 by direct transitions. With only the radiative loss of a perfect absorber with that gap, a film's efficiency would be 2.3%. With so indirect a gap a real film also absorbs with a phonon's help, as silicon does, and could be far more efficient.", "The remaining notes are on the crystal's structure and ground state.", "The crystal lies 54 meV per atom above another structure of this formula, one from the Materials Project in space group P2_1/c."]}, "run_times": {"this_property": ["HSE06 single point with band energies (10 atoms, 4×4×4 k-mesh, bands at 3 k-points, spin-polarised): 26 s on 16 vCPUs (AMD EPYC).", "r²SCAN+U single point with independent-particle optics (10 atoms, 384 k-points, 95 bands, k·p interpolation between the k-points, spin-polarised): 41 s on 16 vCPUs (AMD EPYC).", "r²SCAN+U single point with independent-particle optics (10 atoms, 384 k-points, 1 k-point for the optics, 34 empty bands, spin-polarised): 30 s on 16 vCPUs (AMD EPYC).", "Together these used 26 vCPU-minutes."]}}